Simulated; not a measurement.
{"what": "The least recoil energy that knocks O off a surface, as in sputtering and in the ion step of plasma atomic layer etching", "surface": "bare hexagonal La₂O₃(0001)", "kick": "It's given to the O atom, along the outward normal.", "series": "Other records change the material, its ending, the modifier, its coverage, the kicked atoms or the angle.", "method": "Born–Oppenheimer molecular dynamics in plane-wave PAW DFT, with r²SCAN in VASP, a cutoff of 400 eV and no dipole correction. It has Γ alone, Gaussian smearing of 0.08 eV, whose free energy it follows, and the PAW files La and O.", "search": "The kicked atoms are given one common velocity, and the rest start still, at 0 K. Velocity Verlet moves them on VASP's forces, with no thermostat and a time step that keeps each move under about 0.1 Å. As bonds stretch, the electrons are solved again from spin-polarised starts, and a lower state is taken. A trial near the threshold then goes back to about where that state became the lower. The energy that it still gains is added to the outward motion of the kicked atoms and their ligands. A trial ends once the leading atom has turned back, or has come clear, with whatever it carries, by 2.5 Å more than the covalent radii's sum and at least 4 Å, or by 0.8 Å less once it's over the whole slab and pulled by under 0.2 eV/Å. One that does neither in 1.6 ps or 700 steps, or that nears the slab's next image, counts as not leaving. One that is clear counts as leaving if it has energy to spare. That is its kinetic energy along the normal, less the binding that remains and the numerical drift of the total energy, of which a hot molecule, or one with atoms that weren't kicked, is charged only its rise's share. The binding comes from the slab and the fragment calculated apart, each neutral and as it stands. Kicks are tried until one that takes it off and one that doesn't lie within 6%. That assumes that a stronger kick never does less, which can fail where the atom runs into others or can take them with it. Where that seemed likely, a weaker kick was tried too.", "limits": "This is one site and one direction, and counts only the first flight. What leaves is taken to be neutral, and the electrons stay in their lowest state that was found. Their total spin is free to change, which a real flight may be too quick for, and would then cost more. There are no vibrations, which would spread the threshold, and no spin–orbit coupling, which would lower it for a heavy open-shell atom. It isn't the ion energy at which sputtering begins, since an ion passes on only part of its energy, and that has to be turned outwards.", "check_against_measurements": "Three thresholds in r²SCAN were checked against electron-beam damage. A threshold's largest part is the energy to free an atom, which was checked by 24 elements' cohesive energies, without zero-point or spin–orbit terms. In r²SCAN those are a mean of 0.36 eV (6%) off, and the differences between elements 0.51 eV (25%), of which 94% have the right sign. The three thresholds meet the marks that were set beforehand, and those differences miss theirs, of 20%. Neither check has a surface of this sort, so it's unchecked.", "slab": "La₃₆O₅₄, over 120 Å². The slab was cut from the bulk crystal, with 2 layers of five planes, of which the lowest is held. Its back is bare and relaxed. Its lattice is r²SCAN+rVV10's, from our DFT code. Its free atoms were relaxed in r²SCAN in VASP, to a largest force of 0.03 eV/Å.", "threshold_in_r²SCAN": {"eV": 10.1, "between_eV": [10.01, 10.56], "found": "where the spare energy vanishes, by interpolation", "the_O_leaves_just_above_it_as": "O", "ratio_to_the_frozen_removal_energy": 1.04}, "the_kicked_atoms": {"about": "In r²SCAN, before the kick. Bonds are judged by distance, up to 1.25 times the covalent radii's sum, but none is counted between a compound's cations, and only one for an H on a non-metal. Bader's charges scatter by about 0.1 e between like atoms.", "kicked_mass_Da": 16.0, "depth_of_the_O_under_the_highest_atom_Å": 0.0, "bonds_to_the_rest_Å": {"O–La": [2.35, 2.35, 2.35]}, "Bader_charges_e": {"the_kicked_O": -1.37, "mean_of_the_atoms_that_hold_it": {"La": 2.09}}, "the_slab's_gap_on_these_k_points_eV": 4.54}, "frozen_removal_energy": {"about": "The energy to take the kicked atoms far away with every atom frozen, theirs and the slab's, as single points on the r²SCAN structure. The slab and the free atoms are each neutral, and each the lowest that a few starting spins led to. The other methods start from r²SCAN's electronic states, and only rVV10 has long-range dispersion. Nothing relaxes, so it's more than a desorption energy.", "eV": {"r²SCAN": 9.69, "r²SCAN+rVV10": 9.95, "PBEsol": 10.26, "RPBE": 9.39, "HSE06": 9.52}, "the_methods": "agree that it costs energy", "spread_eV": 0.88, "spread_%_of_r²SCAN's": 9.0, "moments_in_r²SCAN_μB": {"free O": 2, "the slab that is left": 0.0}}, "trials_in_r²SCAN": [{"kick_eV": 10.01, "outcome": "O comes clear, but would fall back", "after_fs": 70, "steps_calculated": 52, "highest_rise_Å": 4.27, "kinetic_energy_along_the_normal_eV": 1.1, "binding_that_remains_eV": 1.17, "spare_eV": -0.11, "drift_of_the_total_energy_%_of_the_kick": 0.4}, {"kick_eV": 10.56, "outcome": "O leaves", "after_fs": 63, "steps_calculated": 49, "highest_rise_Å": 4.28, "kinetic_energy_along_the_normal_eV": 1.65, "binding_that_remains_eV": 1.18, "spare_eV": 0.45, "gained_by_changes_of_spin_state_eV": 0.02, "drift_of_the_total_energy_%_of_the_kick": 0.1}, {"kick_eV": 13.87, "outcome": "O leaves", "after_fs": 44, "steps_calculated": 49, "highest_rise_Å": 4.21, "kinetic_energy_along_the_normal_eV": 5.01, "binding_that_remains_eV": 1.21, "spare_eV": 3.82, "gained_by_changes_of_spin_state_eV": 0.06, "drift_of_the_total_energy_%_of_the_kick": -0.1}], "the_slowest_flight_that_left": {"about": "In r²SCAN, after the kick of 10.56 eV. The rise, the kinetic energy and the pull are along the normal, for the centre of mass of the kicked atoms with any ligands that hung on them, less any that have broken away. Their moment is that within the PAW spheres, which hold only part of it.", "columns": ["fs", "rise_Å", "kinetic_energy_eV", "the_cell's_potential_energy_eV", "pull_back_eV_per_Å", "moment_μB"], "rows": [[4.83, 0.54, 9.86, 0.71, 2.56, 0.0], [9.97, 1.07, 7.97, 2.58, 4.24, 0.0], [14.81, 1.52, 6.04, 4.46, 4.43, 0.0], [21.71, 2.05, 4.03, 6.31, 2.86, 0.63], [30.02, 2.58, 3.0, 7.29, 1.26, 0.86], [37.79, 3.03, 2.49, 7.84, 1.03, 0.92], [48.08, 3.56, 2.04, 8.33, 0.67, 1.01], [57.44, 4.01, 1.77, 8.61, 0.46, 1.08]], "hardest_pull_eV_per_Å": 4.45, "at_a_rise_of_Å": 1.43, "as_O_comes_clear": {"angle_from_the_normal_deg": 1, "kinetic_energy_of_its_sideways_motion_eV": 0.0, "kinetic_energy_of_the_slab_eV": 0.18, "largest_move_of_an_atom_of_the_slab_Å": 0.26}}, "least_energy_of_a_particle_that_could_give_the_kick": {"about": "By the kinematics of one elastic head-on collision, from the r²SCAN threshold. They hold only for one direct hit from behind the atom, as by an electron that has crossed a thin foil, and aren't thresholds for a plasma's ions.", "an_ion_eV": {"He": 15.8, "Ne": 10.3, "Ar": 12.4, "Kr": 18.8, "Xe": 26.1}, "an_electron_keV": 69.1}, "tests_of_the_method": {"The frozen removal energy in r²SCAN on a shifted 2×2 mesh": {"eV": 9.9, "difference_eV": 0.21, "difference_%": 2.2}}, "structure": {"about": "In Å, with atoms counted from 0.", "cell": [[11.786, 0.0, 0.0], [-5.893, 10.207, 0.0], [0.0, 0.0, 24.3]], "symbols": ["O", "O", "O", "O", "O", "O", "O", "O", "O", "La", "La", "La", "La", "La", "La", "La", "La", "La", "O", "O", "O", "O", "O", "O", "O", "O", "O", "La", "La", "La", "La", "La", "La", "La", "La", "La", "O", "O", "O", "O", "O", "O", "O", "O", "O", "O", "O", "O", "O", "O", "O", "O", "O", "O", "La", "La", "La", "La", "La", "La", "La", "La", "La", "O", "O", "O", "O", "O", "O", "O", "O", "O", "La", "La", "La", "La", "La", "La", "La", "La", "La", "O", "O", "O", "O", "O", "O", "O", "O", "O"], "positions": [[1.963, 1.134, 2.0], [-0.001, 4.536, 2.0], [-1.966, 7.938, 2.0], [5.892, 1.134, 2.0], [3.927, 4.536, 2.0], [1.963, 7.938, 2.0], [9.82, 1.134, 2.0], [7.856, 4.536, 2.0], [5.892, 7.938, 2.0], [-0.001, 2.267, 2.603], [-1.965, 5.67, 2.603], [-3.93, 9.072, 2.603], [3.928, 2.267, 2.603], [1.963, 5.67, 2.603], [-0.001, 9.072, 2.603], [7.856, 2.267, 2.603], [5.892, 5.67, 2.603], [3.928, 9.072, 2.603], [11.784, 0.0, 4.106], [9.82, 3.402, 4.106], [7.855, 6.805, 4.106], [3.926, 0.0, 4.106], [1.962, 3.402, 4.106], [-0.002, 6.805, 4.106], [7.855, 0.0, 4.106], [5.891, 3.402, 4.106], [3.926, 6.805, 4.106], [1.96, 1.131, 5.585], [-0.005, 4.533, 5.585], [-1.969, 7.936, 5.585], [5.888, 1.131, 5.585], [3.924, 4.533, 5.585], [1.96, 7.936, 5.585], [9.817, 1.131, 5.585], [7.853, 4.533, 5.585], [5.888, 7.936, 5.585], [-0.004, 2.265, 6.241], [-1.968, 5.668, 6.241], [-3.933, 9.07, 6.241], [3.924, 2.265, 6.241], [1.96, 5.668, 6.241], [-0.004, 9.07, 6.241], [7.853, 2.265, 6.241], [5.889, 5.668, 6.241], [3.924, 9.07, 6.241], [1.959, 1.13, 8.03], [-0.005, 4.533, 8.03], [-1.97, 7.936, 8.03], [5.888, 1.131, 8.029], [3.924, 4.533, 8.029], [1.959, 7.936, 8.03], [9.817, 1.131, 8.029], [7.853, 4.533, 8.029], [5.888, 7.935, 8.03], [-0.005, 2.264, 8.686], [-1.969, 5.667, 8.686], [-3.933, 9.069, 8.687], [3.924, 2.264, 8.687], [1.959, 5.667, 8.686], [-0.005, 9.069, 8.686], [7.853, 2.265, 8.686], [5.888, 5.667, 8.687], [3.924, 9.069, 8.686], [5.885, 10.202, 10.182], [9.814, 3.398, 10.182], [7.85, 6.8, 10.182], [-1.972, 10.202, 10.182], [1.956, 3.398, 10.182], [-0.007, 6.8, 10.182], [1.957, 10.202, 10.182], [5.885, 3.398, 10.182], [3.921, 6.8, 10.181], [1.959, 1.131, 11.696], [-0.005, 4.533, 11.697], [-1.97, 7.936, 11.696], [5.888, 1.131, 11.697], [3.924, 4.534, 11.696], [1.959, 7.936, 11.696], [9.817, 1.131, 11.696], [7.852, 4.534, 11.696], [5.888, 7.936, 11.696], [-0.006, 2.265, 12.307], [-1.97, 5.667, 12.306], [-3.935, 9.069, 12.307], [3.922, 2.265, 12.306], [1.958, 5.667, 12.306], [-0.006, 9.069, 12.306], [7.851, 2.265, 12.306], [5.887, 5.667, 12.306], [3.922, 9.068, 12.306]], "held_atoms": [0, 1, 2, 3, 4, 5, 6, 7, 8, 9, 10, 11, 12, 13, 14, 15, 16, 17, 18, 19, 20, 21, 22, 23, 24, 25, 26, 27, 28, 29, 30, 31, 32, 33, 34, 35, 36, 37, 38, 39, 40, 41, 42, 43, 44], "kicked_atoms": [81], "direction_of_the_kick": [0, 0, 1], "moves_of_over_0.2_Å_by_the_end_of_the_trial_at_10.56_eV": {"O 63": [0.0, 0.2, 0.17], "O 64": [0.18, -0.1, 0.17], "O 67": [-0.17, -0.1, 0.17], "O 81": [0.0, -0.01, 4.28]}}, "run_times": ["r²SCAN relaxation in VASP (90 atoms): 2,086 s on 16 vCPUs (AMD EPYC).", "single point in VASP (r²SCAN), 7 runs (89 to 90 atoms): 383 to 2,798 s each on 16 vCPUs (AMD EPYC, Intel Xeon).", "single points of a free atom or molecule in VASP, in several spin states (r²SCAN) (1 atoms): 37 s on 16 vCPUs (AMD EPYC).", "a leg of a r²SCAN trajectory in VASP, 16 runs (90 atoms): 4,438 to 19,597 s each on 16 vCPUs (AMD EPYC, Intel Xeon).", "single points in VASP (r²SCAN, r²SCAN+rVV10, PBEsol, RPBE), 2 runs (89 to 90 atoms): 944 to 1,637 s each on 16 vCPUs (Intel Xeon).", "single points of a free atom or molecule in VASP, in several spin states (r²SCAN, r²SCAN+rVV10, PBEsol, RPBE) (1 atoms): 45 s on 16 vCPUs (AMD EPYC).", "r²SCAN single point in VASP, with Bader's charges by critic2 (90 atoms): 485 s on 16 vCPUs (Intel Xeon).", "single points in VASP (r²SCAN, HSE06), 2 runs (89 to 90 atoms): 2,329 to 3,016 s each on 16 vCPUs (AMD EPYC).", "single points of a free atom or molecule in VASP, in several spin states (r²SCAN, HSE06) (1 atoms): 55 s on 16 vCPUs (AMD EPYC)."]}